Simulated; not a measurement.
{"title": "On bare amorphous HfO₂, NbF₅ hands one F to one Hf atom, while the rest of it bonds to an O atom", "sort": "barrier of a ligand's transfer to an oxide", "process": "A model of a step in thermal atomic layer etching. Materials and reagents are varied systematically, so this pair needn't be a known or workable etch.", "equation": "O* + NbF₅ → O–NbF₄* + F*", "notation": "A star marks what is bound to the surface. Each gas is the one written molecule, though some would condense or form dimers, as those of Al and Ga do strongly.", "surface": "bare amorphous HfO₂. The reacting atom is one of the top Hf atoms, chosen for its low coordination. It starts with 5 O as neighbours. Only paths that hand the ligand to that atom were searched.", "series": [{"series": "On oxides, NbF₅ hands one F to a metal atom, while the rest of it bonds to an O atom", "what_changes": "the surface", "here": "bare amorphous HfO₂"}, {"series": "On bare amorphous HfO₂, a reagent hands one F to one Hf atom, while the rest of it bonds to an O atom", "what_changes": "the reagent", "here": "NbF₅"}], "method": {"slab": "The slab was cut from a glass that the learned potential PET-MAD-S 1.6 quenched from the melt, and that r²SCAN+rVV10 relaxed to zero stress. Its lower part is held, and carries three split water molecules. That potential placed the water, and annealed the slab, and r²SCAN+rVV10 then chose among several forms. For this record DFT relaxed all but the 49 held atoms of the slab's 93 (Hf₂₈H₆O₅₉), in a periodic cell of 11.05 by 10.82 Å at 92° (1.19 nm²) that is 27.5 Å high.", "dft": "Plane-wave PAW DFT, with a cutoff of 570 eV (around which the plane waves fade out), the Γ point alone, Gaussian smearing of 0.02 eV and a dipole correction. Each gas is one molecule in a box, at the same cutoff. Structures were converged on r²SCAN+rVV10's own forces, to 0.03 eV/Å unless a doubt says otherwise, by our optimiser, in which a learned potential only chooses the next point. Each energy is then a single point with a search for lower electronic states, magnetic ones included. The values in HSE06-D3(BJ), rev-vdW-DF2, RPBE and ωB97M-V are such single points on r²SCAN+rVV10's structures, and not those methods' own minima or saddles. RPBE has no dispersion term, so can put a state that dispersion binds, as it does a large adsorbed molecule, far too high.", "search": "Paths were searched with the potential PET-MAD (PET-MAD-S 1.6, learned from r²SCAN without spin), with D3(BJ) added. From 40 choices of reacting atoms it relaxed 208 poses with the bonds half made, tried to climb from 33 of them to saddles, and drove the bonds from 20 other starts, and found 19 paths, repeats included. The choices were of these sorts: Nb goes to a bridging O of the same Hf atom; Nb goes to a bridging O that isn't bonded to that Hf atom. 2 of the lowest paths were then tried in the DFT run that was kept. Each saddle has a negative curvature in DFT, and was followed down on both sides. A lower path, or another reaction altogether, may exist. Any barrier between the gas and the path's start wasn't searched for in DFT.", "zero_point_terms": "They are harmonic, from the vibrations of 15 atoms at and around the reacting bonds, with all the others held.", "warnings": "The optimiser's points go through the program's interface for dynamics, which can warn of a trajectory's energy whenever the search jumps to an unrelated structure. A real change of electronic state at a given structure shows against its single point, and is then listed as a doubt."}, "known_errors": ["This sort of step hasn't been checked against measurements on surfaces.", "A search with twice the effort and another seed led DFT to a highest saddle or a product over 0.1 eV lower in 8 of 28 repeated cases (by up to 1.19 eV), and to another sort of outcome in 3. On bare oxides alone, it found a lower one in 4 of 7. A finer k-mesh changed 14 cases' energies by 0.003 eV on average (0.4% of their mean size), and by at most 0.01.", "Molecules and crystals passed our check of the changes between like cases, against measured or tabulated enthalpies, which include the vibrations that these energies lack. r²SCAN+rVV10's mean errors, with their shares of the enthalpies' mean size, were 0.17 eV (5%) for 19 sublimations of halides, 0.10 eV (9%) for 13 gaseous dimers and adducts, 0.31 eV (33%) for 9 gas reactions that each exchange two to four F for Cl (half of it from InF₃ alone) and 0.33 eV (35%) for 4 reactions that form gaseous acetylacetonates. In the first two groups its values mostly lie above the enthalpies. On r²SCAN+rVV10's structures the four shares were 4, 8, 50 and 52% in HSE06-D3(BJ); 11, 10, 39 and 46% in rev-vdW-DF2; 43, 42, 41 and 53% in RPBE; 4, 5, 35 and 24% in ωB97M-V.", "Energies are electronic ones, extrapolated to no smearing, with no zero-point, thermal or entropy terms and no spin–orbit coupling. They hold for this slab and coverage, and the slab's size wasn't varied for this case.", "Products in which the halogen has also taken the site of one of the surface's O weren't sought, so the series leave out the few that turned up. "], "doubts": ["This is one patch of 1.2 nm² of one glass, whose sites differ from each other and from other patches'.", "Some of these results are doubtful; see the notes after them."], "reacting_bonds": {"site_and_mechanism": "Nb goes to a bridging O that isn't bonded to that Hf atom", "bonds_to_form": ["F95–Hf84", "Nb94–O82"], "bonds_to_break": ["Nb94–F95"]}, "outcome": "One saddle was found on the path.", "values": [{"quantity": "barrier", "definition": "The energy of the saddle less that of the adsorbed complex. The path itself starts 0.22 eV above the latter, and no barrier between those two was calculated.", "eV": {"r²SCAN+rVV10": 0.25, "HSE06-D3(BJ)": 0.33, "rev-vdW-DF2": 0.3, "RPBE": 0.61, "ωB97M-V": 0.16}, "agreement": "The slab's 4 methods with dispersion span 0.17 eV, or 68% of r²SCAN+rVV10's value.", "zero_point_term_to_add_eV": {"r²SCAN+rVV10": -0.03}}, {"quantity": "saddle's energy from the gas", "definition": "The energy of the saddle less that of the reactants apart. It's negative where the saddle lies below the gas's level.", "eV": {"r²SCAN+rVV10": -3.33, "HSE06-D3(BJ)": -3.19, "rev-vdW-DF2": -2.69, "RPBE": -1.06, "ωB97M-V": -3.45}, "agreement": "The slab's 4 methods with dispersion agree on the sign, and span 0.76 eV, or 23% of r²SCAN+rVV10's value. RPBE, without dispersion, has the same sign as r²SCAN+rVV10.", "zero_point_term_to_add_eV": {"r²SCAN+rVV10": 0.04}}, {"quantity": "reverse barrier", "definition": "The energy of the saddle less that of the path's end.", "eV": {"r²SCAN+rVV10": 0.13, "HSE06-D3(BJ)": 0.24, "rev-vdW-DF2": 0.21, "RPBE": 0.39, "ωB97M-V": 0.12}, "agreement": "The slab's 4 methods with dispersion span 0.12 eV, or 92% of r²SCAN+rVV10's value.", "zero_point_term_to_add_eV": {"r²SCAN+rVV10": -0.01}}, {"quantity": "adsorption energy", "definition": "The energy of the adsorbed complex less that of the reactants apart. It's negative where the gas binds. That state is a chemically bound adduct, with Nb94–O82 formed. Only places near the reacting sites were searched.", "eV": {"r²SCAN+rVV10": -3.59, "HSE06-D3(BJ)": -3.52, "rev-vdW-DF2": -2.98, "RPBE": -1.67, "ωB97M-V": -3.61}, "agreement": "The slab's 4 methods with dispersion agree on the sign, and span 0.63 eV, or 18% of r²SCAN+rVV10's value. RPBE, without dispersion, has the same sign as r²SCAN+rVV10.", "zero_point_term_to_add_eV": {"r²SCAN+rVV10": 0.06}}, {"quantity": "reaction energy", "definition": "The energy of the path's end less that of the reactants apart. It's negative where the step releases energy. The product is the minimum in which this path ends, and may not be the lowest.", "eV": {"r²SCAN+rVV10": -3.46, "HSE06-D3(BJ)": -3.43, "rev-vdW-DF2": -2.89, "RPBE": -1.45, "ωB97M-V": -3.57}, "agreement": "The slab's 4 methods with dispersion agree on the sign, and span 0.68 eV, or 20% of r²SCAN+rVV10's value. RPBE, without dispersion, has the same sign as r²SCAN+rVV10.", "zero_point_term_to_add_eV": {"r²SCAN+rVV10": 0.04}}], "rate_constants": {"about": "log₁₀ of rates in s⁻¹ over one saddle at one site, by harmonic transition-state theory. Each takes its method's energies, and r²SCAN+rVV10's quantum vibrations of the atoms that the zero-point terms cover, with those under 50 cm⁻¹ raised to that. The spread is that of the methods with dispersion. It isn't the whole error, since tunnelling, other paths, anharmonic motion and the other atoms' entropy are left out. None is given where a barrier is too low for the theory, or from a molecule that the method binds by under 3kT. They haven't been checked against measurements, and aren't rates of growth or etching.", "tables": [{"of": "From the adsorbed complex over the saddle. The molecule can desorb instead, so this doesn't rank gases by how readily they react.", "rates": [{"celsius": 150, "log10_per_second": {"r²SCAN+rVV10": 9.8, "HSE06-D3(BJ)": 8.8, "rev-vdW-DF2": 9.3, "RPBE": 5.6, "ωB97M-V": 10.9}, "spread_in_decades": 2.1}, {"celsius": 250, "log10_per_second": {"r²SCAN+rVV10": 10.3, "HSE06-D3(BJ)": 9.6, "rev-vdW-DF2": 9.9, "RPBE": 6.9, "ωB97M-V": 11.2}, "spread_in_decades": 1.6}, {"celsius": 350, "log10_per_second": {"r²SCAN+rVV10": 10.7, "HSE06-D3(BJ)": 10.1, "rev-vdW-DF2": 10.4, "RPBE": 7.9, "ωB97M-V": 11.5}, "spread_in_decades": 1.4}]}, {"of": "Backwards from the path's end over the saddle.", "rates": [{"celsius": 150, "log10_per_second": {"r²SCAN+rVV10": 10.3, "HSE06-D3(BJ)": 9.1, "rev-vdW-DF2": 9.4, "RPBE": 7.3, "ωB97M-V": 10.4}, "spread_in_decades": 1.3}, {"celsius": 250, "log10_per_second": {"r²SCAN+rVV10": 10.6, "HSE06-D3(BJ)": 9.6, "rev-vdW-DF2": 9.9, "RPBE": 8.1, "ωB97M-V": 10.7}, "spread_in_decades": 1.1}, {"celsius": 350, "log10_per_second": {"r²SCAN+rVV10": 10.8, "HSE06-D3(BJ)": 9.9, "rev-vdW-DF2": 10.2, "RPBE": 8.7, "ωB97M-V": 10.9}, "spread_in_decades": 1.0}]}]}, "notes": ["A separate search over sites and conformers found no product of this equation alone that lies more than 0.05 eV below this path's.", "In the potential, 1 of the 19 paths that were found reached the product with no saddle.", "The bond Nb94–O82 is already made at the path's start, so the reagent is chemically bound there, and any barrier to that bond's forming is unknown.", "DFT's first path had no barrier, and ended on the surface, before anything left, at -3.18 eV from the reactants apart in r²SCAN+rVV10. It then tried the proposed paths whose products the potential put lower. This record gives the second path. The first's reaction energy is -3.18 eV."], "states": {"about": "All of these are r²SCAN+rVV10's, unless a key names another method. An atom's number is its place in the cell, and a bonded neighbour is any atom within about 1.3 times the sum of the covalent radii, which at a saddle can be a mere contact. Energies count from the surface before the step, with any arriving gas far away. An imaginary wavenumber is from DFT's curvature along a direction that the optimiser's model gave, so its size is a lower limit. A slab's gap and edges are those of the whole thin slab at its k-points, surface states and underside included, so they aren't the material's own. Where a molecule has no bound empty level, its LUMO is a state of its box. The dipole is the whole cell's, and is positive where its positive end is on top. A bond is called parted once it's over a fifth longer than at first, so its atoms can still be bonded neighbours.", "in_order": [{"state": "the surface before the step", "is": "a minimum", "bonded_neighbours_Å": {"O82": "Hf64 1.97, Hf74 2.01", "Hf84": "O68 2.01, O83 2.01, O54 2.02, O81 2.06, O78 2.22"}, "bader_charges_e": {"O82": -1.26, "Hf84": 2.67}, "gap_eV": {"r²SCAN+rVV10": 4.29, "HSE06-D3(BJ)": 5.35}, "band_edges_from_the_vacuum_eV": {"r²SCAN+rVV10": {"highest_filled": -7.09, "lowest_empty": -2.8}, "HSE06-D3(BJ)": {"highest_filled": -7.79, "lowest_empty": -2.43}}, "dipole_e_Å": -0.37}, {"state": "the arriving gas", "is": "a molecule of NbF₅", "lengths_Å": {"Nb94–F95": 1.87}, "bonded_neighbours_Å": {"Nb94": "F98 1.84, F97 1.84, F99 1.84, F96 1.87, F95 1.87", "F95": "Nb94 1.87"}, "bader_charges_e": {"Nb94": 3.08, "F95": -0.64}, "homo_lumo_gap_eV": {"r²SCAN+rVV10": 6.54, "HSE06-D3(BJ)": 8.02}}, {"state": "the adsorbed complex", "is": "a minimum off the path, the lowest that was found with the gas whole, which may lie at another site", "energy_eV": -3.59, "lengths_Å": {"Nb94–F95": 1.85, "F96–Hf84": 2.04, "Nb94–O82": 2.0}, "bonded_neighbours_Å": {"O82": "Nb94 2.00, Hf64 2.15, Hf74 2.19", "Hf84": "O81 2.00, O68 2.11, O54 2.22, O78 2.24, O83 2.34, F96 2.04, F98 2.09", "Nb94": "F95 1.85, F99 1.87, F97 1.87, F98 2.17, F96 2.29, O82 2.00, O83 2.12", "F95": "Nb94 1.85", "F96": "Hf84 2.04, Nb94 2.29"}, "bader_charges_e": {"O82": -1.28, "Hf84": 2.77, "Nb94": 3.03, "F95": -0.6, "F96": -0.73, "sum over the atoms from the gas": -0.29}, "gap_eV": {"r²SCAN+rVV10": 4.1, "HSE06-D3(BJ)": 5.21}, "dipole_e_Å": -0.99, "other_bonds_since_the_reactants": "O83–Nb94, Hf84–F96 and Hf84–F98 formed, and Nb94–F96 parted"}, {"state": "the path's start", "is": "a minimum", "energy_eV": -3.37, "lengths_Å": {"F95–Hf84": 2.1, "Nb94–O82": 1.91, "Nb94–F95": 2.18}, "other_bonds_since_the_reactants": "Hf71–F97, Hf74–F96 and O77–Nb94 formed"}, {"state": "the saddle", "is": "a saddle", "energy_eV": -3.33, "lengths_Å": {"F95–Hf84": 2.01, "Nb94–O82": 1.89, "Nb94–F95": 2.46}, "angles_deg": {"Nb94–F95–Hf84": 139, "F95–Nb94–O82": 76}, "imaginary_wavenumber_per_cm": 40, "bonded_neighbours_Å": {"O82": "Nb94 1.89, Hf64 2.13, Hf74 2.28", "Hf84": "F95 2.01, O68 2.03, O81 2.06, O83 2.10, O78 2.17, O54 2.23", "Nb94": "F98 1.84, F99 1.88, F97 1.92, F96 2.16, F95 2.46, O82 1.89, O77 2.19", "F95": "Hf84 2.01, Nb94 2.46"}, "bader_charges_e": {"O82": -1.21, "Hf84": 2.76, "Nb94": 3.03, "F95": -0.76, "sum over the atoms from the gas": -0.38}, "gap_eV": {"r²SCAN+rVV10": 3.6, "HSE06-D3(BJ)": 4.7}, "dipole_e_Å": -0.79, "other_bonds_since_the_reactants": "Hf71–F97, O72–Hf79, Hf74–F96 and O77–Nb94 formed"}, {"state": "the path's end", "is": "a minimum", "energy_eV": -3.46, "lengths_Å": {"F95–Hf84": 1.92, "Nb94–O82": 1.9, "Nb94–F95": 3.41}, "bonded_neighbours_Å": {"O82": "Nb94 1.90, Hf64 2.19, Hf74 2.33", "Hf84": "F95 1.92, O68 2.06, O81 2.07, O83 2.13, O78 2.15, O54 2.24", "Nb94": "F98 1.85, F97 1.87, F99 1.88, F96 2.10, O82 1.90, O77 2.15", "F95": "Hf84 1.92"}, "bader_charges_e": {"O82": -1.22, "Hf84": 2.75, "Nb94": 3.03, "F95": -0.72, "sum over the atoms from the gas": -0.32}, "gap_eV": {"r²SCAN+rVV10": 3.64, "HSE06-D3(BJ)": 4.75}, "dipole_e_Å": -0.83, "other_bonds_since_the_reactants": "Hf24–O81, O51–Hf74, O72–Hf79, Hf74–F96 and O77–Nb94 formed"}]}, "structures": {"about": "Positions in Å of the reacting groups and the atoms that hold them, with the vacuum along +z. The minima and saddles are r²SCAN+rVV10's. The slab is periodic in its plane, so two bonded atoms may be printed a cell apart.", "the path's start": "O54 0.46 6.86 13.96; Hf64 2.30 10.11 14.70; O68 3.02 8.11 14.21; Hf71 7.46 6.60 15.30; Hf74 4.60 11.99 16.28; O77 6.13 10.61 16.45; O78 0.91 5.03 15.86; O81 3.38 5.25 15.35; O82 3.42 10.10 16.50; O83 0.99 8.59 15.86; Hf84 2.06 6.86 15.46; Nb94 4.77 9.14 17.46; F95 3.39 7.53 16.94; F96 4.67 11.10 18.26; F97 5.69 8.04 16.08; F98 3.92 8.73 19.04; F99 6.38 8.92 18.41", "the saddle": "O54 0.47 6.85 13.95; Hf64 2.28 10.09 14.69; O68 3.04 8.14 14.21; Hf71 7.54 6.56 15.26; Hf74 4.47 12.15 16.17; O77 6.04 10.75 16.42; O78 1.02 5.03 15.87; O81 3.45 5.36 15.08; O82 3.36 10.18 16.52; O83 1.00 8.62 15.82; Hf84 2.10 6.87 15.48; Nb94 4.75 9.38 17.53; F95 3.27 7.50 16.99; F96 4.55 11.43 18.17; F97 5.64 8.15 16.35; F98 3.83 8.92 19.05; F99 6.29 9.41 18.61", "the path's end": "O54 0.46 6.85 13.93; Hf64 2.30 10.06 14.74; O68 3.08 8.15 14.23; Hf71 7.59 6.55 15.22; Hf74 4.43 12.30 16.07; O77 6.06 10.92 16.48; O78 1.03 4.99 15.83; O81 3.45 5.37 14.87; O82 3.39 10.29 16.63; O83 1.02 8.62 15.80; Hf84 2.09 6.82 15.46; Nb94 4.79 9.82 17.82; F95 2.96 7.02 17.16; F96 4.48 11.86 18.14; F97 5.53 8.34 16.96; F98 3.74 9.08 19.14; F99 6.17 10.13 19.05"}, "notes_on_the_results": {"doubts": ["In the adsorbed complex a ligand has all but passed to the reacting atom, so the adsorption energy includes most of its transfer."]}, "run_times": ["search for a molecule's low forms with the learned potential OrbMol-v2 (6 atoms): 16 s on 8 vCPUs (AMD EPYC).", "search for the step's paths with the learned potential PET-MAD and D3(BJ) (99 atoms): 2,054 s on 16 vCPUs (AMD EPYC).", "r²SCAN+rVV10 relaxation, with the learned potential PET-MAD choosing the steps, 7 runs (93 to 99 atoms): 42 to 195 s each on 16 vCPUs (AMD EPYC, Intel Xeon).", "r²SCAN+rVV10 single point, with a search for lower electronic states, 12 runs (93 to 99 atoms): 85 to 164 s each on 16 vCPUs (AMD EPYC, Intel Xeon).", "r²SCAN+rVV10 relaxation of a molecule in the DFT code, with the learned potential PET-MAD choosing the steps (6 atoms): 18 s on 8 vCPUs (AMD EPYC).", "r²SCAN+rVV10 single point of a molecule in the DFT code, with a search for lower electronic states (6 atoms): 21 s on 8 vCPUs (AMD EPYC).", "r²SCAN+rVV10 search for saddles and their ends in the DFT code, with the learned potential PET-MAD choosing the steps, 2 runs (99 atoms): 308 to 431 s each on 16 vCPUs (AMD EPYC).", "search for the lowest product with the learned potential PET-MAD and D3(BJ) (99 atoms): 515 s on 16 vCPUs (AMD EPYC).", "rev-vdW-DF2 single point, with a search for lower electronic states, 2 runs (93 to 99 atoms): 45 to 76 s each on 16 vCPUs (AMD EPYC, Intel Xeon 6975P-C).", "RPBE single point, with a search for lower electronic states, 2 runs (93 to 99 atoms): 34 to 77 s each on 16 vCPUs (AMD EPYC, Intel Xeon).", "HSE06-D3(BJ) single point, with a search for lower electronic states (99 atoms): 1,568 s on 16 vCPUs (Intel Xeon).", "ωB97M-V single point, with a search for lower electronic states (99 atoms): 1,769 s on 16 vCPUs (AMD EPYC).", "rev-vdW-DF2 single point of a molecule in the DFT code, with a search for lower electronic states (6 atoms): 17 s on 8 vCPUs (AMD EPYC).", "RPBE single point of a molecule in the DFT code, with a search for lower electronic states (6 atoms): 10 s on 8 vCPUs (AMD EPYC).", "HSE06-D3(BJ) single point of a molecule in the DFT code, with a search for lower electronic states (6 atoms): 21 s on 8 vCPUs (AMD EPYC).", "ωB97M-V single point of a molecule in the DFT code, with a search for lower electronic states (6 atoms): 43 s on 8 vCPUs (AMD EPYC).", "HSE06-D3(BJ) single point, with a search for lower electronic states (93 atoms): 19 s on one H200.", "ωB97M-V single point, with a search for lower electronic states (93 atoms): 39 s on one H200.", "rev-vdW-DF2 single points on 2 structures in the DFT code, with a search for lower electronic states (99 atoms): 104 s on 16 vCPUs (AMD EPYC).", "RPBE single points on 2 structures in the DFT code, with a search for lower electronic states (99 atoms): 74 s on 16 vCPUs (AMD EPYC).", "HSE06-D3(BJ) single points on 2 structures in the DFT code, with a search for lower electronic states (99 atoms): 51 s on one H200.", "ωB97M-V single points on 2 structures in the DFT code, with a search for lower electronic states (99 atoms): 93 s on one H200.", "r²SCAN+rVV10 force constants by finite differences in the DFT code, 7 runs (93 to 99 atoms): 326 to 1,183 s each on 16 vCPUs (AMD EPYC).", "r²SCAN+rVV10 force constants by finite differences in the DFT code (6 atoms): 108 s on 8 vCPUs (AMD EPYC).", "rev-vdW-DF2 single points on 3 structures in the DFT code, with a search for lower electronic states (99 atoms): 193 s on 16 vCPUs (AMD EPYC).", "RPBE single points on 3 structures in the DFT code, with a search for lower electronic states (99 atoms): 136 s on 16 vCPUs (AMD EPYC).", "HSE06-D3(BJ) single points on 3 structures in the DFT code, with a search for lower electronic states (99 atoms): 63 s on one H200.", "ωB97M-V single points on 3 structures in the DFT code, with a search for lower electronic states (99 atoms): 144 s on one H100."]}